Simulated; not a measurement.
{"formula": "NaTiNbSe4", "space_group": "Cm", "property": "relaxed structure and formation energy", "method": {"name": "r²SCAN", "program": "dft", "known_error": "On compounds other than oxides and halides in our tests, it missed measured formation enthalpies by 0.06 eV per atom and volumes by 1.6% on average. Its competing phases and elements may have used any of our builds. Put on one zero, their energies agreed within 0.13 meV per atom in nine of ten, but about one magnetic run in fifty ended in another state."}, "notes": ["A learned potential took the relaxation's first steps, and DFT finished it. No distortion of lower symmetry was looked for, except any that an order of spins or orbitals brings, so the crystal may be unstable against one.", "The hull is built from a list of measured and predicted phases of these elements, in the same method. Most of those were relaxed by a learned potential and then loosely by DFT, which in a few left the potential's cell as it was.", "In our tests the cohesive energies of 22 transition metals missed by 0.4 eV per atom on average, and a compound carries its elements' errors in proportion.", "A label such as Se1 counts that element's sites, in the structure's order.", "Our list of phases has no other structure of this formula, so none was compared.", "Without a U, r²SCAN can turn an insulating sulfide or selenide with moments into a metal, as r²SCAN did GaV₄S₈ in our tests, though most such metals had no gap in HSE06 either.", "r²SCAN can give a metal moments that are too large, or that the real one lacks, and can choose the wrong order."], "caution": "Some of these results are doubtful; see the notes after them.", "structure": {"cell": {"a": 15.444, "b": 3.64, "c": 6.289, "beta": 110.96}, "sites": [["Na", "2a", 0, 0, 0], ["Ti", "2a", 0.2514, 0, 0.2865], ["Nb", "2a", 0.7488, 0, 0.73], ["Se", "2a", 0.1347, 0, 0.4927], ["Se", "2a", 0.3518, 0, 0.0183], ["Se", "2a", 0.6507, 0, 0.0099], ["Se", "2a", 0.863, 0, 0.5154]], "relaxed_in": "r²SCAN", "before_relaxation": {"source": "a calculated one, made by putting other elements into a structure from the Materials Project or the Crystallography Open Database and relaxing it with the learned potential PET-OMat", "space_group": "Cm", "cell": {"a": 15.138, "b": 3.605, "c": 6.189, "beta": 98.21}, "sites": [["Na", "2a", 0, 0, 0], ["Ti", "2a", 0.2496, 0, 0.4113], ["Nb", "2a", 0.7508, 0, 0.8933], ["Se", "2a", 0.141, 0, 0.6935], ["Se", "2a", 0.3558, 0, 0.1132], ["Se", "2a", 0.6466, 0, 0.2042], ["Se", "2a", 0.8566, 0, 0.5972]]}}, "values": {"formation_energy_eV_per_atom": -1.213, "energy_above_hull_meV_per_atom": 59, "cohesive_energy_eV_per_atom": 4.4, "band_gap_eV": 0.0, "states_at_fermi_level_per_eV_per_atom": 0.24, "unenhanced_sommerfeld_coefficient_mJ_per_K2_per_mol_of_atoms": 0.56, "density_g_per_cm3": 4.83, "volume_Å3_per_atom": 23.58, "magnetic_order": "antiferromagnetic", "kind_of_order_is_decided_in_this_method": false, "net_moment_μB_per_formula_unit": 0.0, "dimensions_of_bonding": 3, "is_polar": true, "nearest_neighbours_Å": {"Ti–Se": 2.56, "Nb–Se": 2.58, "Na–Se": 2.94}, "neighbours": {"Na": "6 Se at 2.94 to 3.05 Å [NaSe₆ octahedron, angles 74 to 107°]", "Ti": "6 Se at 2.56 to 2.67 Å and 2 Nb at 3.34 Å [TiSe₆ octahedron, angles 85 to 100°]", "Nb": "6 Se at 2.58 to 2.70 Å and 2 Ti at 3.34 Å [NbSe₆ octahedron, angles 84 to 99°]", "Se1": "1 Ti at 2.57 Å, 2 Nb at 2.60 Å and 1 Na at 3.05 Å", "Se2": "2 Nb at 2.66 Å, 1 Ti at 2.67 Å and 2 Na at 2.96 Å", "Se3": "2 Ti at 2.61 Å, 1 Nb at 2.70 Å and 2 Na at 2.94 Å", "Se4": "2 Ti at 2.56 Å, 1 Nb at 2.58 Å and 1 Na at 3.03 Å"}, "shortest_distances_of_other_pairs_Å": {"Na–Nb": 3.64, "Na–Na": 3.64, "Ti–Ti": 3.64, "Nb–Nb": 3.64, "Na–Ti": 3.65}, "lowest_mixture_of_other_formulas": [{"formula": "NaNb2Se4", "space_group": "Pbcm", "share_of_atoms": 0.5, "formation_energy_eV_per_atom": -1.164, "structure_is_by_analogy": true}, {"formula": "Na2Ti3Se6", "space_group": "C2/m", "share_of_atoms": 0.262, "formation_energy_eV_per_atom": -1.391, "structure_is_from": "Alexandria"}, {"formula": "NaTi3Se6", "space_group": "R-3", "share_of_atoms": 0.238, "formation_energy_eV_per_atom": -1.365, "structure_is_by_analogy": true}], "energy_above_that_mixture_meV_per_atom": 59}, "notes_on_the_results": {"notes": ["The states at the Fermi level are averaged over about 0.1 eV. Its bands overlap so little that this average may be what gives it most of them, so they and the Sommerfeld coefficient are only rough.", "The crystal's relaxation moved far from the starting structure.", "Through its 6 Se, Na shares faces with 1 Ti and 1 Nb, edges with 2 Na, and corners with 6 Ti and 6 Nb. Through its 6 Se, Ti shares a face with 1 Na, edges with 2 Ti and 4 Nb, and corners with 6 Na. Through its 6 Se, Nb shares a face with 1 Na, edges with 4 Ti and 2 Nb, and corners with 6 Na.", "The formation energy is relative to bcc Na, ω-Ti (lower in r²SCAN than its usual form), bcc Nb and trigonal Se.", "The magnetic order is undecided, since the lowest states are too close to rank with confidence.", "It has no gap, as the valence and conduction bands overlap, by at least 0.13 eV."]}, "run_times": {"relaxation_and_ground_state": ["The learned potential PET-MAD, first guess at the structure, which DFT may not use (7 atoms): 11 s on 4 vCPUs (AMD EPYC).", "r²SCAN single point, 2 runs (7 atoms): 16 s (288 k-points, light settings) and 19 s (60 k-points, spin-polarised) on 4 vCPUs (Intel Xeon).", "r²SCAN single point, 34 runs (spin-polarised): from 9 s (7 atoms, 288 k-points, light settings) to 2.1 min (14 atoms, 192 k-points, light settings) on 16 vCPUs, summing to 17 min.", "r²SCAN relaxation, 9 runs (spin-polarised): from 52 s (7 atoms, 240 k-points, 6 steps) to 2.7 min (14 atoms, 300 k-points, 8 steps) on 16 vCPUs, summing to 13 min.", "r²SCAN single point with band energies, 2 runs (14 atoms, 320 k-points, spin-polarised): 48 s (bands at 43 k-points) and 2.4 min (bands at 232 k-points) on 16 vCPUs (Intel Xeon).", "Together these used 9.0 vCPU-hours."]}}